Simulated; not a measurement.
{"formula": "Ti3V2O9", "space_group": "C2/c", "property": "magnetocrystalline anisotropy and orbital moments", "method": {"name": "r²SCAN with spin–orbit coupling, in the projected form, by second variation, without the spins' canting", "program": "dft", "known_error": "Our tests hardly cover such a crystal, and so don't give its error. r²SCAN has no unique form for spins that can tilt. On 60 random magnets with small cells, in the DFT code but with older PAW data and coarser k-meshes, the spin–orbit part in its multicollinear form, which we trust less, differed from the projected form's by a median of 21%, and had the other sign for 6."}, "notes": ["Spin–orbit coupling is added to the collinear state by second variation. In r²SCAN the spin moments within atomic spheres are V ±1.37 μB. This calculation leaves out the U, so its moments and gap differ from the ground state's. Without spin–orbit coupling, and on a rough k-mesh, the gap is about 0.7 eV.", "The anisotropy is for 0 K, and includes the dipolar energy. We haven't tested the orbital moments against measurements.", "The remaining notes are on the crystal's structure and ground state.", "In our tests on oxides, the gap in r²SCAN with a U missed measured ones by 0.5 eV on average, and was about as often too wide as too narrow.", "r²SCAN+U can choose the wrong magnetic order, or give one to a crystal that really has none."], "caution": "Some of these results are doubtful; see the notes after them.", "structure": {"cell": {"a": 16.96, "b": 5.032, "c": 7.075, "beta": 105.66}, "sites": [["Ti", "4a", 0, 0, 0], ["Ti", "8f", 0.2156, 0.0027, 0.076], ["V", "8f", 0.0749, 0.5004, 0.3953], ["O", "4e", 0, 0.8206, 0.25], ["O", "8f", 0.0442, 0.3402, 0.1261], ["O", "8f", 0.1082, 0.1436, 0.521], ["O", "8f", 0.1767, 0.33, 0.9332], ["O", "8f", 0.2263, 0.1734, 0.3209]], "relaxed_in": "r²SCAN+U (U = 1.4 eV on Ti and 1 eV on V)", "starting_structure": "a calculated one from the Open Quantum Materials Database"}, "values": {"anisotropy_constant_MJ_per_m3": 0.12, "anisotropy_energy_meV_per_magnetic_atom": 0.055, "easy_axis": "[−0.28 0 1]", "hard_axis": "[0.52 0 1]", "direction_is_clear_of_the_known_error": null, "orbital_moments_μB": {"spins along [−0.28 0 1]": {"V": -0.032}, "spins along b": {"V": -0.02}}}, "ground_state": {"method": "r²SCAN+U", "program": "dft", "energy_above_hull_meV_per_atom": 14, "magnetic_order": "antiferromagnetic"}, "notes_on_the_results": {"notes": ["In the calculated order, spins are opposed in all of the V–V pairs at 2.80 Å and in all at 3.27 Å. The real crystal's pattern can be another.", "These values may be far off, even in sign, since it is an insulator whose V has 2 of one spin's d orbitals, and none of the other's, over 80% full.", "The easiest direction comes out as [−0.28 0 1]. Spins along b cost 0.055 meV per magnetic atom more, and along [0.52 0 1], the hardest, 0.063. The barrier between the first two is K = 0.121 MJ/m³. In our tests on insulators semilocal functionals have missed by as much as this K, so which direction is easiest is in some doubt.", "In meV per magnetic atom, the energy along b less that along [−0.28 0 1] is made of +0.058 from spin–orbit coupling in second variation and −0.003 from the dipolar fields between the atoms (without a sample's shape). Half the change in each element's spin–orbit energy is Ti −0.003, V +0.061, O +0.000. That splits what two elements cause together equally between them, and would add up to the first part if second order were exact.", "Orbital moments are means over a site's atoms, projected on orthogonalised (Löwdin) atomic orbitals, in second variation, and positive where parallel to the atom's spin.", "The dipolar part is summed over the spin density of the run without spin–orbit coupling. It leaves out each atom's field on itself, taking an atom to be all the points that lie nearest to it.", "In its projected form, r²SCAN sees the spin density only along the direction that is being tested, so a tilt of the spins away from that direction has no exchange field. Symmetry lets the spins cant when they lie along some of these directions. The projected form leaves out the energy of that canting, which can exceed the whole anisotropy, and reverse its sign. Second variation in the multicollinear form, which includes canting but can also give an ion a false anisotropy, above all one of spin ½, would make the whole energy along b less that along [−0.28 0 1] +0.036 meV per magnetic atom, in place of +0.055.", "The finest k-mesh has 512 points, with a smearing of 0.05 eV. The directions are compared by their free energies at that smearing. The PAW data and the cutoff, of 594 eV, are the defaults of the DFT code."]}, "run_times": {"this_property": ["r²SCAN single point, 2 runs (28 atoms, spin-polarised): 61 s (36 k-points) and 99 s (64 k-points) on 8 vCPUs (Intel Xeon).", "NumPy and SciPy, dipolar sum over the spin density: 24 s on 8 vCPUs (Intel Xeon).", "r²SCAN single point with force-theorem magnetic anisotropy, continued from the converged state, 3 runs (28 atoms, 64 k-points, spin-polarised): from 3.4 min to 17 min (512-point k-mesh for the non-self-consistent bands) on 8 vCPUs (Intel Xeon), summing to 35 min.", "Together these used 5.1 vCPU-hours."]}}